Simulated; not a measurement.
{"formula": "CaZn2(BO3)2", "space_group": "P-3", "property": "refractive index and optical absorption", "method": {"name": "r²SCAN+rVV10 by independent particles, moved to HSE06's gap, without excitons, local fields, phonons or spin–orbit coupling", "program": "dft", "known_error": "In our tests on 54 crystals with direct gaps over 1.2 eV, it missed the refractive index measured below the gap by 3% on average, while Abbe numbers were about a quarter too high, and absorption near the edge was often only half the measured."}, "notes": ["Local fields would lower the index and the absorption most for light polarised perpendicular to its layers. In our tests on four layered semiconductors, that index less the one within the layers was 0.2 to 0.6 too high, so a large birefringence may be half the real one, and a small one many times too small or of the wrong sign.", "The remaining notes are on the crystal's structure and ground state.", "The gap in r²SCAN+rVV10 is typically 20 to 30% too narrow, by our tests."], "structure": {"cell": {"a": 5.063, "c": 5.796}, "sites": [["Ca", "1a", 0, 0, 0], ["Zn", "2d", "1/3", "2/3", 0.2952], ["B", "2d", "1/3", "2/3", 0.757], ["O", "6g", 0.0623, 0.3948, 0.7563]], "relaxed_in": "r²SCAN+rVV10", "starting_structure": "a calculated one from the Alexandria database"}, "values": {"refractive_index_at_long_wavelengths": 1.71, "electronic_permittivity": 2.92, "refractive_index_at_589_nm": 1.73, "refractive_index_at_589_nm_by_polarisation": {"across c": 1.75, "along c": 1.68}, "birefringence_at_long_wavelengths": 0.068, "birefringence_at_589_nm": 0.072, "abbe_number": 51, "onset_of_direct_absorption_at_1_per_μm_eV": 5.6, "onset_above_band_gap_eV": 0.42, "onset_of_direct_absorption_at_10_per_μm_eV": 6.58, "direct_absorption_at_589_nm_per_μm": 0, "efficiency_of_an_ideal_solar_cell_0.5_μm_thick_by_direct_absorption_percent": 0.0}, "ground_state": {"method": "r²SCAN+rVV10", "program": "dft", "energy_above_hull_meV_per_atom": 122, "magnetic_order": "none"}, "notes_on_the_results": {"notes": ["Every transition is moved up by 1.33 eV, which makes the least direct gap 5.59 eV, as in HSE06. The band gap in HSE06 is 5.18 eV, and without phonons nothing is absorbed between the two.", "The transition across r²SCAN+rVV10's least direct gap, at Γ, is allowed: its Kane energy 2|p|²/m is 2.43 eV, as a mean over polarisations (3.6 across c and 0.00 along c). That is summed over the 2 transitions within about 0.03 eV of the lowest.", "Some polarisation reaches 1 per μm at 5.59 eV, and at 6.55 eV all of them do, a spread of 0.96 eV. By axis, it is first reached at 5.59 eV across c and 6.55 eV along c.", "Up to 13 eV, the mean ε₂, smoothed by 0.1 eV, has peaks of 4.1 at 8.4 eV, 3.2 at 9.7 eV and 2.6 at 11.2 eV.", "The onsets share the error of HSE06's gap. In our tests on crystals other than halides to which it gave 4 to 6 eV, HSE06 missed 14 measured band gaps by 0.4 eV on average, nearly always too narrow, and 28 edges of absorption by as much, either way."]}, "run_times": {"this_property": ["HSE06 single point with band energies (11 atoms, 4×4×4 k-mesh, bands at 2 k-points): 15 s on 16 vCPUs (AMD EPYC).", "r²SCAN+rVV10 single point with independent-particle optics (11 atoms, 150 k-points, 75-point k-mesh for the optics, 73 bands, k·p interpolation between the k-points): 23 s on 4 vCPUs (AMD EPYC).", "r²SCAN+rVV10 single point with independent-particle optics (11 atoms, 150 k-points, 1 k-point for the optics, 24 empty bands): 16 s on 4 vCPUs (AMD EPYC).", "Together these used 6.6 vCPU-minutes."]}}